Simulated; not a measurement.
{"formula": "InAsSe3", "space_group": "Cmc2_1", "property": "point defect", "of": {"defect": "F on Se's site", "site": ["Se", "4a", 0, 0.4164, 0.3236]}, "method": {"name": "HSE06 supercell at one k-point, with the atoms held where r²SCAN+rVV10 left them after a search in PBEsol, and corrected for its size", "program": "VASP 6.6.1, with our DFT code for the band gap and the permittivities, and pydefect 0.10.1 for the correction"}, "notes": ["Charges from +1 to −1 were calculated, in a supercell of 50 atoms whose images lie 10.1 Å apart. There, at one mean-value k-point, away from Γ, VASP relaxed 13 defect structures with PBEsol, and then, with r²SCAN+rVV10, the best at each charge that the defect held. A relaxation stops, often at its first step in the second functional, once it is predicted to gain under 4 meV more in the first or 8 meV in the second, and that gain is counted. One that runs out of steps may have up to 50 meV left. The size correction (after Kumagai and Oba) uses a static permittivity of 11 to 65 by axis. Of three sites it is on the one that is lowest at a charge of +1, by 0.32 and 0.47 eV in PBEsol. Its other charges were started only there, and on another site its levels may differ.", "Only the nearest neighbours are listed, so longer bonds may be left out.", "A shallow level's depth isn't the hybrid's own, since the model takes its mass and permittivity from the study in r²SCAN."], "caution": "Some of these results are doubtful; see the notes after them.", "values": {"host_band_gap_eV": 1.22, "stable_charges": [1, 0], "further_charges_may_be_stable": true, "transition_levels": [{"charges": "+1/0", "above_valence_band_eV": 1.22, "below_conduction_band_eV": 0.0, "kind": "shallow donor"}]}, "structure": {"cell": {"a": 3.855, "b": 19.414, "c": 6.598}, "sites": [["In", "4a", 0, 0.162, 0], ["As", "4a", 0, 0.3522, 0.0001], ["Se", "4a", 0, 0.0791, 0.3424], ["Se", "4a", 0, 0.2502, 0.6535], ["Se", "4a", 0, 0.4164, 0.3236]], "relaxed_in": "r²SCAN+rVV10", "starting_structure": "a calculated one from the Alexandria database"}, "ground_state": {"method": "r²SCAN+rVV10", "program": "our DFT code", "energy_above_hull_meV_per_atom": 4, "magnetic_order": "none"}, "notes_on_the_results": {"notes": ["VASP then ran HSE06 on three of the defect's structures and on the perfect cell, with the atoms held. Those are the states that were stable in r²SCAN or might become so, and the hybrid hasn't tested any other charge. The valence-band top is the perfect cell's highest level, moved by r²SCAN's step from its k-point to the true top, and the gap of 1.2 eV is HSE06's by our DFT code.", "As the Fermi level rises through the gap, the defect's charge goes from +1 to 0. (+1/0) is shallow: no deeper state of its electron was found, and a hydrogen-like model with a calculated band mass of 0.24 free-electron masses binds it by under 0.01 eV. No negative state was found to be stable in the gap (though the crossing (+1/−1) lies only 0.05 eV inside the conduction band).", "Counting from the valence-band top, the study from r²SCAN+rVV10's energies, in the same gap, has (+1/0) shallow, under 0.01 eV from the conduction-band bottom by a hydrogen-like model.", "At a charge of +1, it has 2 In at 2.21 Å, where Se had 1 As at 2.47 Å and 2 In at 2.72 Å (of which 1 As is now 2.91 Å away), and lies 0.8 Å off the site.", "At a charge of −1 the extra electrons spread widely from each of the search's usual starting structures that settled in PBEsol, whose conduction band lies too low. So four distorted starting structures were relaxed again at a k-point where that band lies 0.25 eV higher. The lowest structure that kept those electrons localised wasn't the best at that charge back at the usual k-point. A DX centre isn't ruled out.", "The remaining notes are on the crystal's structure and ground state.", "The crystal's relaxation moved far from the starting structure.", "At its size, the gap in r²SCAN+rVV10 is typically 20 to 40% too narrow, by our tests, and can be under half the real one."], "on_the_method": {"known_error": "Twenty donors' levels were 0.13 eV from measured ones on average, but the eight deeper than 0.1 eV were 0.3 off and the worst 1.2."}}, "run_times": {"this_property": ["Our DFT code, r²SCAN single point, 2 runs (10 atoms): 11 s (36 k-points) and 25 s (144 k-points) on 4 vCPUs (AMD EPYC).", "Our DFT code, r²SCAN single point with band energies, 3 runs (10 atoms, 36 k-points): from 12 s (bands at 35 k-points) to 18 s (bands at 66 k-points) on 4 vCPUs (AMD EPYC), summing to 42 s.", "Our DFT code, HSE06 single point with band energies (10 atoms, 80 k-points, bands at 6 k-points): 5.1 min on 16 vCPUs (Intel Xeon).", "Our DFT code, r²SCAN single point with band energies (10 atoms, 135 k-points, bands at 4 k-points): 14 s on 4 vCPUs (Intel Xeon).", "Our DFT code, r²SCAN DFPT Γ-point phonons, permittivity and Born charges with their ground state (10 atoms, 135 k-points, 600-point k-mesh for the density and further k-points of its own for the field's response): 2.2 min on 16 vCPUs (Intel Xeon).", "pydefect, finite-size charge corrections, 15 runs: 2 to 3 s each on 4 vCPUs, summing to 34 s.", "Its runs, timed or not, include those on the perfect crystal, and the semilocal search for the defect's structures."]}}